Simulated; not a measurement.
{"formula": "Sc2Cr4Ge3C3", "space_group": "C2/c", "property": "altermagnetism and spin splitting", "method": {"name": "r²SCAN", "program": "dft", "known_error": "Its classing of a given order agreed with a second analysis for all 137 antiferromagnets in our tests, so it is as sure as the calculated order and structure."}, "notes": ["The remaining notes are on the crystal's structure and ground state.", "r²SCAN can give a metal moments that are too large, or that the real one lacks, and can choose the wrong order."], "structure": {"cell": {"a": 9.186, "b": 5.305, "c": 12.998, "beta": 103.63}, "sites": [["Sc", "8f", 0.0441, 0.0796, 0.8934], ["Cr", "8f", 0.1095, 0.4088, 0.0789], ["Cr", "8f", 0.2274, 0.4212, 0.4212], ["Ge", "4e", 0, 0.4923, 0.25], ["Ge", "8f", 0.2124, 0.1272, 0.2507], ["C", "4c", 0.25, 0.25, 0], ["C", "8f", 0.0873, 0.2615, 0.5001]], "relaxed_in": "r²SCAN", "starting_structure": "a calculated one from the Open Quantum Materials Database"}, "values": {"is_altermagnet": false, "largest_spin_moment_within_a_sphere_μB": 1.71, "best_other_order_less_best_altermagnet_meV_per_magnetic_atom": -97}, "ground_state": {"method": "r²SCAN", "program": "dft", "energy_above_hull_meV_per_atom": 0, "magnetic_order": "antiferromagnetic"}, "notes_on_the_results": {"notes": ["In the calculated order, spins are opposed in all of the Cr1–Cr2 pairs at 2.69 Å and in all of the Cr1–Cr1 pairs at 2.69 Å. An element's sites are numbered as they come in the structure. The real crystal's pattern can be another.", "It isn't an altermagnet, since an inversion takes one spin's atoms to the other's, which makes the two spins' bands the same at every k-point. Of the orders that were searched, the best altermagnet lies 97 meV per Cr higher. That compares the best order of each sort on the structure and k-points of the search's rougher runs, and so leaves out what each gains by relaxing."]}}